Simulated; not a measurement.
{"formula": "TlSeO4", "space_group": "R32", "property": "electric field gradients and quadrupole couplings", "method": {"name": "r²SCAN", "program": "dft", "known_error": "In our tests on 74 crystals, 83 quadrupole couplings of various elements lay typically 10% from the measured ones, and within 25% four times in five, though small ones can be far off."}, "notes": ["The gradients are for atoms at rest. Vzz is the tensor's principal value of largest size. A coupling is the size of eQVzz/h, for the isotope's tabulated quadrupole moment Q (Stone, IAEA, INDC(NDS)-0833, 2021). A site's number counts its element's sites in the structure's order.", "Spin–orbit coupling is left out, which can move the gradients at and beside Tl. In our tests it moved some heavy elements' by next to nothing, and Bi's in Bi₂Se₃ by over half.", "We haven't compared a gradient at Tl1 and Tl2 with measurement, so the known error doesn't cover it.", "The remaining notes are on the crystal's structure and ground state.", "The gap in r²SCAN is typically 20 to 30% too narrow, by our tests."], "caution": "The crystal's structure or ground state is in some doubt; see the notes after the results.", "structure": {"cell": {"a": 5.048, "c": 26.439}, "sites": [["Tl", "3a", 0, 0, 0], ["Tl", "3b", 0, 0, 0.5], ["Se", "6c", 0, 0, 0.2424], ["O", "6c", 0, 0, 0.3037], ["O", "18f", 0.0036, 0.6917, 0.2214]], "relaxed_in": "r²SCAN", "starting_structure": "a calculated one, made by putting other elements into a structure from the Materials Project or the Crystallography Open Database and relaxing it with the learned potential PET-OMat"}, "values": {"sites": {"Tl1": {"Vzz_1e21_V_per_m2": 8.31, "asymmetry": 0.0}, "Tl2": {"Vzz_1e21_V_per_m2": -13.2, "asymmetry": 0.0}, "Se": {"Vzz_1e21_V_per_m2": -5.57, "asymmetry": 0.0}, "O1": {"Vzz_1e21_V_per_m2": 17.8, "asymmetry": 0.0, "Vzz_axis": "along c (towards a neighbouring Se)", "isotope": "17O", "quadrupole_coupling_size_MHz": 11.0, "highest_NQR_line_MHz": 3.31}, "O2": {"Vzz_1e21_V_per_m2": 17.1, "asymmetry": 0.41, "Vzz_axis": "towards a neighbouring Se", "isotope": "17O", "quadrupole_coupling_size_MHz": 10.6, "highest_NQR_line_MHz": 3.08}}}, "ground_state": {"method": "r²SCAN", "program": "dft", "energy_above_hull_meV_per_atom": 20, "magnetic_order": "none"}, "notes_on_the_results": {"notes": ["By Löwdin's projections, O1's p orbital along the axis of Vzz holds 1.34 electrons, and the two across it 1.77 each on average; O2's p orbital along the axis of Vzz holds 1.36 electrons, and the two across it 1.79 each on average. These counts move charge from anions to cations, so they compare only between sites with like neighbours, and to about 0.03 electron. In our tests such counts followed large changes of a gradient, but not always those of about 10%.", "The remaining notes are on the crystal's structure and ground state.", "The crystal lies 20 meV per atom above another structure of this formula, one built by analogy with a form of KTlSe₂O₈, in space group R-3."]}, "run_times": {"this_property": ["r²SCAN single point with electric field gradients (12 atoms, 242 k-points): 20 s on 4 vCPUs (Intel Xeon).", "r²SCAN single point (12 atoms, 242 k-points): 35 s on 4 vCPUs (Intel Xeon).", "Together these used 3.7 vCPU-minutes."]}}